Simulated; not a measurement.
{"formula": "Ta6Nb3Te2S3", "space_group": "P2_1/m", "property": "plasma frequency and Fermi velocity", "method": {"name": "r²SCAN", "program": "The DFT code and BoltzTraP2 26.3.1", "known_error": "In our tests on 28 metals, its plasma frequencies missed the measured ones by 13% in the median and were mostly too high, most of all in the magnets Fe and FeSn, at 1.7 and 2.6 times the measured."}, "notes": ["BoltzTraP2 interpolated the bands from 2160 irreducible k-points. The sums over the Fermi surface are at 300 K, without spin–orbit coupling. The plasma frequency is Drude's, unscreened. All electrons are taken to have one mean free path λ, which isn't calculated. Correlations that make electrons heavier are left out."], "structure": {"cell": {"a": 12.297, "b": 3.431, "c": 13.657, "beta": 112.06}, "sites": [["Ta", "2e", 0.0186, 0.25, 0.0907], ["Ta", "2e", 0.1768, 0.25, 0.9509], ["Ta", "2e", 0.2479, 0.25, 0.3079], ["Ta", "2e", 0.784, 0.25, 0.8681], ["Ta", "2e", 0.8342, 0.25, 0.2207], ["Ta", "2e", 0.9548, 0.25, 0.7351], ["Nb", "2e", 0.0546, 0.25, 0.4376], ["Nb", "2e", 0.4067, 0.25, 0.9124], ["Nb", "2e", 0.4195, 0.25, 0.1507], ["Te", "2e", 0.5585, 0.25, 0.6699], ["Te", "2e", 0.7457, 0.25, 0.5225], ["S", "2e", 0.1075, 0.25, 0.6353], ["S", "2e", 0.6374, 0.25, 0.2311], ["S", "2e", 0.6621, 0.25, 0.9892]], "relaxed_in": "r²SCAN", "starting_structure": "a calculated one from the Materials Project"}, "values": {"plasma_frequency_eV": 1.89, "rms_fermi_velocity_1e5_m_per_s": 2.41, "resistivity_times_mean_free_path_1e-16_ohm_m2": 36.0, "lowest_plasma_frequency_eV": 1.51, "highest_plasma_frequency_eV": 2.23, "resistivity_times_mean_free_path_along_best_axis_1e-16_ohm_m2": 26.0, "resistivity_times_mean_free_path_along_worst_axis_1e-16_ohm_m2": 52.7}, "ground_state": {"method": "r²SCAN", "program": "dft", "energy_above_hull_meV_per_atom": 10, "magnetic_order": "none"}, "notes_on_the_results": {"notes": ["The plasma frequency is 2.23 eV along b, 1.85 at 6° from a and 1.51 at 6° from the normal to the ab plane, with a root mean square of 1.89. On their own k-mesh, these sums have 0.45 states per eV and atom at the Fermi level.", "The resistivity times λ is 26.0 × 10⁻¹⁶ Ω m² along b, 38.7 at 5° from a and 52.7 at 5° from the normal to the ab plane, with a harmonic mean of 36.0."]}, "run_times": {"this_property": ["r²SCAN single point with band energies, 12 runs (28 atoms, 96 k-points): from 28 s (bands at 44 k-points) to 6.9 min (bands at 720 k-points) on 16 vCPUs, summing to 29 min.", "BoltzTraP2, band interpolation and Boltzmann transport, 5 runs (28 atoms): from 4 s (12 bands, 44 irreducible k-points) to 33 s (13 bands, 2,160 irreducible k-points) on 4 vCPUs (AMD EPYC), summing to 53 s.", "Together these used 7.8 vCPU-hours."]}}